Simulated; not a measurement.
{"reaction": "PtI2 → PtI + I", "what": "Loss of I from platinum diiodide as a radical, in the gas", "about": "Each species is calculated as one uncharged molecule in vacuum, in its lowest form found, whatever its form in a real solid, liquid or vapour. Molecules are chosen to fill series, and some have never been made.", "series": ["Loss of I from MI2 as a radical, in the gas", "Loss of X from PtX2 as a radical, in the gas", "Loss of I from PtIₙ as a radical, in the gas"], "method": {"program": "The DFT code, in Gaussian basis sets, with all electrons and scalar relativity (X2C).", "structures": "Shapes, conformers and spins were searched with the learned potential OrbMol-v2. The lowest few of each spin were then relaxed in PBE0-D3(BJ), which also gave the harmonic vibrations. That used x2c-TZVPPall on C and H, and the energies' basis on other atoms.", "energies": "Single points on those structures, each with a search for lower electronic states, in x2c-TZVPPall (quadruple zeta from K on) with added diffuse functions, and with no counterpoise correction. Open shells are unrestricted, and so is a singlet where that lowers it. Each species has the spin that is lowest in ωB97M-V, which is the main method. ωB97M(2) is a double hybrid. Its second-order term can fail badly for a partly filled d shell, above all in the first row.", "CCSD(T)": "On restricted Hartree–Fock orbitals, in x2c-TZVPPall, plus MP2's change on going to x2c-QZVPPall with added diffuse functions. Hf to Hg instead have cc-pwCVTZ-PP and cc-pwCVQZ-PP, with core potentials. The valence is correlated, with any shells just under it, and the rest is frozen. It isn't extrapolated to a complete basis. Where CCSD(T)'s reference wasn't Hartree–Fock's lowest determinant, both runs of MP2 kept that reference, by maximum overlap. ", "thermal_terms": "An ideal gas at 1 bar, of rigid rotors with PBE0-D3(BJ)'s unscaled harmonic vibrations. The entropy of modes under about 100 cm⁻¹ is damped by Grimme's formula. Only one conformer counts, so entropies and free energies of floppy molecules are rough. All the methods share these terms, and the spin–orbit shift.", "charges_and_bond_orders": "Intrinsic charges and spin populations come from the DFT code's own form of intrinsic atomic orbitals, and bond orders are Wiberg–Mayer indices in similar orbitals.", "spin_orbit_coupling": "Its shift is that of self-consistent two-component PBE0, in a triple-zeta basis with spin–orbit core potentials on heavy atoms. A light degenerate radical has its first-order lowering instead, and a free F, Cl or Br atom has its hydride's shift plus that lowering (an atom's from the DFT code's built-in PBE atom)."}, "check_against_measurements": "This reaction counts as unchecked, as the check had too few cases like it. On 30 measured transition metals' bond enthalpies (nearly all to F, Cl or methyl, and none of them to Zr or Hf), ωB97M-V is off by a mean of 18 kJ/mol (4.8%), and passes the marks that were set beforehand.", "check_of_the_search": "Of 139 random reactions that were searched again, with 2.5 times the effort and other random starts, 0 of 263 species and 2 of 32 saddles came out over 4 kJ/mol lower. The largest fall in a barrier was 41 kJ/mol (13%). The reaction enthalpies moved by a mean of 0.1 kJ/mol (0.04%). That leaves out 1 whose repeat hadn't ended.", "doubts": ["PtI has a degenerate ground state, whose spin–orbit lowering (about 27 kJ/mol to first order) is treated only roughly, and may be missed in part or wholly. Every method shares that error.", "Some of these results are doubtful; see the notes after them."], "products_less_reactants": {"enthalpy_at_298_K_kJ_per_mol": {"ωB97M-V": 206.2, "PBE0-D3(BJ)": 245.4, "r²SCAN-D4": 271.3, "ωB97M(2)": 237.0, "CCSD(T)": 230.7}, "agreement": "The 5 values agree on its sign. They span 65 kJ/mol, or 32% of ωB97M-V's.", "its_parts_kJ_per_mol": {"ωB97M-V electronic energy": 243.4, "spin–orbit shift": -35.7, "PBE0-D3(BJ) zero-point energy": -1.7, "heating to 298 K": 0.2}, "PBE0-D3(BJ)_entropy_at_298_K_J_per_mol_K": 137, "ωB97M-V_Gibbs_energy_at_1_bar_kJ_per_mol": {"298 K": 166, "500 K": 136, "700 K": 106}, "D3(BJ)_dispersion's_part_of_PBE0's_value_kJ_per_mol": 6.3}, "the_broken_bond_in_PBE0-D3(BJ)": {"ligand": "I", "distances_Å": {"Pt–I": 2.443}, "bond_order": 1.0, "relaxed_force_constant_N_per_m": 231, "ligand's_intrinsic_charge_e": -0.13, "ligand's_Bader_charge_e": -0.05, "electronic_energy_to_part_the_unrelaxed_fragments_kJ_per_mol": 283, "their_relaxation_afterwards_kJ_per_mol": {"the rest": -1, "the ligand": 0}}, "ceilings_on_the_rate": {"method": "A rough ceiling, as no path was searched: the equilibrium constant, times the rate at which the two products would rejoin if every collision of hard spheres 5 Å across did so, and at most kT/h. A barrier to rejoining, a change of spin or the need to line up makes the real rate lower, perhaps by powers of ten. It's the forward rate alone, in the high-pressure limit, so a small molecule at a reactor's pressure can be far slower, and a surface far faster. The rates aren't checked against measurements, and an error of 10 kJ/mol changes one 8-fold at 300 °C. The methods share their entropies, whose error can be tenfold too, and isn't in the spread.", "200 °C": {"log10_of_the_rate_per_s": {"ωB97M-V": -5.9, "PBE0-D3(BJ)": -10.2, "r²SCAN-D4": -13.0, "ωB97M(2)": -9.3, "CCSD(T)": -8.5}, "spread_across_methods_in_powers_of_ten": 7.2, "in_ωB97M-V": {"set_by": "the products' parting", "ΔH_kJ_per_mol": 206, "log10_of_the_prefactor_of_exp(−ΔH/RT)_per_s": 16.8}}, "300 °C": {"log10_of_the_rate_per_s": {"ωB97M-V": -1.9, "PBE0-D3(BJ)": -5.4, "r²SCAN-D4": -7.8, "ωB97M(2)": -4.7, "CCSD(T)": -4.1}, "spread_across_methods_in_powers_of_ten": 5.9, "in_ωB97M-V": {"set_by": "the products' parting", "ΔH_kJ_per_mol": 205, "log10_of_the_prefactor_of_exp(−ΔH/RT)_per_s": 16.8}}, "400 °C": {"log10_of_the_rate_per_s": {"ωB97M-V": 1.0, "PBE0-D3(BJ)": -2.1, "r²SCAN-D4": -4.1, "ωB97M(2)": -1.4, "CCSD(T)": -0.9}, "spread_across_methods_in_powers_of_ten": 5.0, "in_ωB97M-V": {"set_by": "the products' parting", "ΔH_kJ_per_mol": 204, "log10_of_the_prefactor_of_exp(−ΔH/RT)_per_s": 16.8}}}, "species": [{"species": "PtI2", "name": "platinum diiodide", "formula": "I2Pt", "spin": "triplet", "⟨S²⟩_in_ωB97M-V": 2.017, "spins_tried": ["singlet", "triplet"], "electronic_energies_of_other_low_spins_over_this_one_kJ_per_mol": {"broken-symmetry singlet (a mixture of spins, with ⟨S²⟩ = 1.01 in ωB97M-V)": {"ωB97M-V": 21.5, "PBE0-D3(BJ)": 19.5, "r²SCAN-D4": 18.3, "ωB97M(2)": 19.3}}, "starts_relaxed": {"by the learned potential": 18, "by DFT, until clearly higher": 6}, "in_PBE0-D3(BJ)": {"bonds_to_the_centre": [{"ligand": "I", "count": 2, "distances_Å": {"Pt–I": 2.443}, "bond_order": 1.0, "relaxed_force_constant_N_per_m": 231, "ligand's_intrinsic_charge_e": -0.13}], "angles_degrees": {"I–Pt–I": [180]}, "centre's_charge_e": {"intrinsic": 0.26, "Bader": 0.11}, "centre's_intrinsic_spin_population": 1.06, "dipole_moment_D": 0.0, "highest_filled_level_eV": -7.64, "orbital_gap_eV": 2.73, "zero_point_energy_kJ_per_mol": 3.0, "entropy_at_298_K_J_per_mol_K": 319, "strongest_harmonic_infrared_bands_[cm⁻¹,km/mol]": [[253, 40]], "atoms_Å": "Pt 0.000 0.000 0.000; I 2.286 -0.206 0.839; I -2.286 0.207 -0.839"}}, {"species": "PtI", "name": "platinum monoiodide", "formula": "IPt", "spin": "doublet", "⟨S²⟩_in_ωB97M-V": 0.755, "spins_tried": ["doublet", "quartet"], "starts_relaxed": {"by the learned potential": 14, "by DFT, until clearly higher": 2}, "in_PBE0-D3(BJ)": {"bonds_to_the_centre": [{"ligand": "I", "count": 1, "distances_Å": {"Pt–I": 2.414}, "bond_order": 1.28, "relaxed_force_constant_N_per_m": 233, "ligand's_intrinsic_charge_e": -0.1}], "centre's_charge_e": {"intrinsic": 0.1, "Bader": 0.01}, "centre's_intrinsic_spin_population": 0.73, "dipole_moment_D": 1.83, "highest_filled_level_eV": -6.75, "orbital_gap_eV": 2.43, "zero_point_energy_kJ_per_mol": 1.4, "entropy_at_298_K_J_per_mol_K": 275, "strongest_harmonic_infrared_bands_[cm⁻¹,km/mol]": [[227, 5]], "atoms_Å": "Pt 0.000 0.000 0.000; I -2.384 0.052 -0.375"}}, {"species": "I", "name": "iodine atom", "formula": "I", "smiles": "[I]", "spin": "doublet", "⟨S²⟩_in_ωB97M-V": 0.753}], "notes_on_the_results": {"doubts": ["PtI2 has a degenerate ground state, whose spin–orbit lowering (about 18 kJ/mol to first order) is treated only roughly, and may be missed in part or wholly. Every method shares that error.", "CCSD(T) is unsure for PtI2, whose T1 diagnostic is 0.041.", "The DFT code warned of PtI2 in CCSD(T) (reference not lowest), so that method's value is less sure.", "The DFT code warned of PtI in ωB97M-V (unstable start), so that method's value is less sure.", "The DFT code warned of PtI in ωB97M(2) (unstable start), so that method's value is less sure.", "The DFT code warned of PtI in r²SCAN-D4 (unstable start), so that method's value is less sure.", "The DFT code warned of PtI in CCSD(T) (reference not lowest), so that method's value is less sure."]}, "run_times": ["search over shapes, conformers and spins, with the learned potential OrbMol-v2, 2 runs (2 to 3 atoms): 7 to 9 s each on 4 vCPUs (Intel Xeon).", "PBE0-D3(BJ) relaxations and vibrations, in the DFT code, 3 runs (1 to 3 atoms): 6 to 3,735 s each on 4 vCPUs (AMD EPYC).", "single points in four functionals, with PBE0's charges and bond orders, in the DFT code, 4 runs (1 to 3 atoms): 7 to 732 s each on 4 vCPUs (AMD EPYC).", "PBE0 single points without and with spin–orbit coupling, in the DFT code, 3 runs (1 to 3 atoms): 4 to 65 s each on 4 vCPUs (AMD EPYC).", "CCSD(T) in a triple-zeta basis, and MP2 in a quadruple-zeta one, in the DFT code, 2 runs (3 atoms): 186 to 327 s each on 16 vCPUs (AMD EPYC).", "CCSD(T) in a triple-zeta basis, and MP2 in a quadruple-zeta one, in the DFT code, 2 runs (2 atoms): 109 to 114 s each on 8 vCPUs (AMD EPYC, Intel Xeon).", "CCSD(T) in a triple-zeta basis, and MP2 in a quadruple-zeta one, in the DFT code (1 atoms): 5 s on 4 vCPUs (AMD EPYC).", "PBE0-D3(BJ) single points of the two unrelaxed fragments, in the DFT code (2 atoms): 32 s on 4 vCPUs (AMD EPYC)."]}